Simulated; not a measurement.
{"formula": "Ca2Mg3Sn4", "space_group": "Cmce", "property": "Bader charges", "method": {"name": "r²SCAN, with Bader's analysis of the density", "program": "our DFT code", "known_error": "In our tests on over 100 crystals, our DFT code's and VASP's mean charges of an element differed by 0.01 e in the median, and by about 0.3 e at most, in perchlorates, where our DFT code's match a calculation with all the electrons."}, "notes": ["Sites are numbered by element in the order of the structure's list, and are given only where an element's atoms differ by 0.05 e or more.", "A Bader charge is not an oxidation state: in a salt it's usually smaller, and in an alloy it also counts how the atoms share the space.", "Our own script averages the atoms' charges, and gives any maximum of the density on a bond between two like atoms of a non-metal or metalloid to those atoms.", "Electrons between the atoms, as in an electride, count as an atom's unless the density has a maximum there.", "The values leave out spin–orbit coupling."], "values": {"mean_charges_e": {"Ca": 1.38, "Mg": 1.44, "Sn": -1.77}, "charges_of_unlike_sites_e": {"Mg1": 1.49, "Mg2": 1.42, "Sn1": -1.54, "Sn2": -2.0}, "mean_basin_volumes_Å3": {"Ca": 16.2, "Mg": 7.9, "Sn": 45.1}}, "structure": {"cell": {"a": 6.393, "b": 17.043, "c": 8.684}, "sites": [["Ca", "8f", 0, 0.1105, 0.4127], ["Mg", "4a", 0, 0, 0], ["Mg", "8e", 0.25, 0.2821, 0.25], ["Sn", "8e", 0.25, 0.451, 0.25], ["Sn", "8f", 0, 0.1838, 0.0403]], "relaxed_in": "r²SCAN", "starting_structure": "a calculated one from the Alexandria database"}, "ground_state": {"method": "r²SCAN", "program": "our DFT code", "energy_above_hull_meV_per_atom": 123, "magnetic_order": "none"}, "run_times": {"this_property": ["Our DFT code, r²SCAN single point with Bader charges (18 atoms, 192 k-points): 23 s on 16 vCPUs (Intel Xeon)."]}}